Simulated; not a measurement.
{"formula": "Ca3AlN3", "space_group": "Cmcm", "property": "effective masses", "method": {"name": "r²SCAN without spin–orbit coupling or phonons, as the bare bands' conductivity masses, averaged over each edge's carriers at 300 K", "program": "The DFT code and BoltzTraP2 26.3.1"}, "notes": ["A carrier's mass is the harmonic mean over directions.", "The distance to the next band is the least at one k-point, among the states within 0.1 eV of the edge.", "Coordinates of k are in the reciprocal axes of the conventional cell."], "caution": "Some of these results are doubtful; see the notes after them.", "structure": {"cell": {"a": 8.556, "b": 10.292, "c": 4.996}, "sites": [["Ca", "4c", 0, 0.1022, 0.25], ["Ca", "8g", 0.2278, 0.3829, 0.25], ["Al", "4c", 0, 0.6949, 0.25], ["N", "4c", 0, 0.8771, 0.25], ["N", "8g", 0.1981, 0.6278, 0.25]], "relaxed_in": "r²SCAN", "starting_structure": "a calculated one from the Open Quantum Materials Database"}, "values": {"electron_mass_mₑ": 0.27, "electron_masses_by_direction_mₑ": {"along a": 0.23, "along b": 0.28, "along c": 0.33}, "electron_density_of_states_mass_mₑ": 0.26, "effective_density_of_conduction_states_at_300_K_per_cm3": 3.3e+18, "conduction_bottom_at": "Γ", "distance_to_the_next_conduction_band_eV": 1.28, "hole_mass_mₑ": 1.1, "hole_masses_by_direction_mₑ": {"along b": 0.65, "along c": 1.1, "along a": 4.6}, "hole_density_of_states_mass_mₑ": 1.4, "effective_density_of_valence_states_at_300_K_per_cm3": 4e+19, "valence_top_at": "zone-boundary point k = (0, 1, 0)", "distance_to_the_next_valence_band_eV": 0.2}, "ground_state": {"method": "r²SCAN", "program": "dft", "energy_above_hull_meV_per_atom": 97, "magnetic_order": "none"}, "notes_on_the_results": {"notes": ["The gap of these bands, 0.55 eV, is well under HSE06's with spin–orbit coupling, 1.06, so a light band's mass is probably too light.", "The remaining notes are on the crystal's structure and ground state.", "The crystal lies 97 meV per atom above another structure of this formula, one from the Materials Project in space group P2_1/c.", "At its size, the gap in r²SCAN is typically 20 to 40% too narrow, by our tests, and can be under half the real one."], "on_the_method": {"known_error": "These bands' gap is far from HSE06's, which our tests don't cover, and a light band's mass can then be off by a factor of two or more."}}, "run_times": {"this_property": ["r²SCAN single point with band energies, 6 runs (14 atoms, 120 k-points): from 10 s (bands at 72 k-points) to 20 s (bands at 254 k-points) on 16 vCPUs (Intel Xeon), summing to 84 s.", "BoltzTraP2, band interpolation and Boltzmann transport (14 atoms, 3 bands, 503 irreducible k-points): 22 s on 4 vCPUs (AMD EPYC).", "Together these used 24 vCPU-minutes."]}}